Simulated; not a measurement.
{"series": "The single Shockley stacking fault (3,1) on (0 0 0 1) in 4H-SiC, by biaxial strain", "what_changes": "the biaxial strain", "about": "These values are gathered from the members' own records, and the series may have further members that aren't given here. A pair of members is compared in the methods that have both. The methods disagree on it if two put it in opposite orders, each by more than any stated margin, and it's otherwise too close to tell if one is within that margin. Signs are counted likewise. A percentage is null where the mean size is within the margin. Agreement between methods doesn't show that they're right.", "quantities": [{"quantity": "the fault's energy, in mJ/m²", "methods_and_checks": [{"for": ["−2% of biaxial strain", "+2% of biaxial strain"], "about": "r²SCAN relaxed a member in the DFT code, with plane waves and PAW, and any other functional is a single point on that structure, scaled to its own volume but for HSE06 and TASK. The strain lies in the fault's plane, and the crystal is free along the normal. Against measured intrinsic, I2 and single Shockley faults in 20 semiconductors, the median error was 10% (6 mJ/m²) in r²SCAN, 11% in HSE06, 18% in PBEsol and 29% in LDA. r²SCAN missed by a factor of 1.7 to 4.6 in ZnO, where it was low, and in GaN, InN, BeO, ZnS and ZnSe, where it was high. Other stackings' energies weren't checked. The effect of strain or of carriers hasn't been checked against measurements."}, {"for": ["none"], "about": "r²SCAN relaxed a member in the DFT code, with plane waves and PAW, and any other functional is a single point on that structure, scaled to its own volume but for HSE06 and TASK. Against measured intrinsic, I2 and single Shockley faults in 20 semiconductors, the median error was 10% (6 mJ/m²) in r²SCAN, 11% in HSE06, 18% in PBEsol and 29% in LDA. r²SCAN missed by a factor of 1.7 to 4.6 in ZnO, where it was low, and in GaN, InN, BeO, ZnS and ZnSe, where it was high. Other stackings' energies weren't checked."}], "members": [{"member": "−2% of biaxial strain", "r2SCAN": 16.0, "HSE06": 15.6, "PBEsol": 18.7, "LDA": 19.1}, {"member": "none", "r2SCAN": 15.0, "HSE06": 14.7, "PBEsol": 17.4, "LDA": 17.8}, {"member": "+2% of biaxial strain", "r2SCAN": 14.0, "HSE06": 13.6, "PBEsol": 16.2, "LDA": 16.6}], "agreement": {"margin": 2.0, "all methods": {"on_each_member's_sign": {"agree": 3, "disagree": 0}, "on_each_pair's_order": {"agree": 0, "disagree": 0, "too_close_to_tell": 3}}, "HSE06 against r2SCAN": {"on_each_member's_sign": {"agree": 3, "disagree": 0}, "on_each_pair's_order": {"agree": 0, "disagree": 0, "too_close_to_tell": 3}, "mean_difference": -0.367, "mean_absolute_difference_as_percent_of_the_mean_size": 2.4, "mean_absolute_difference_in_changes_between_members_as_percent_of_their_mean_size": null}, "PBEsol against r2SCAN": {"on_each_member's_sign": {"agree": 3, "disagree": 0}, "on_each_pair's_order": {"agree": 0, "disagree": 0, "too_close_to_tell": 3}, "mean_difference": 2.43, "mean_absolute_difference_as_percent_of_the_mean_size": 16.2, "mean_absolute_difference_in_changes_between_members_as_percent_of_their_mean_size": null}, "LDA against r2SCAN": {"on_each_member's_sign": {"agree": 3, "disagree": 0}, "on_each_pair's_order": {"agree": 0, "disagree": 0, "too_close_to_tell": 3}, "mean_difference": 2.83, "mean_absolute_difference_as_percent_of_the_mean_size": 18.9, "mean_absolute_difference_in_changes_between_members_as_percent_of_their_mean_size": null}}}, {"quantity": "the narrowing of the gap in the repeated cell, in eV", "methods_and_checks": [{"for": ["−2% of biaxial strain", "+2% of biaxial strain"], "about": "Repeating the fault confines an edge that it doesn't bind, which lessens a narrowing or makes it negative. A lone fault has no such part. r²SCAN relaxed a member in the DFT code, with plane waves and PAW, and any other functional is a single point on that structure, scaled to its own volume but for HSE06 and TASK. Against 12 measured falls of an exciton's energy at stacking faults, HSE06's narrowing had a median error of 23% (0.03 eV). It was within 15% for six of seven faults in 4H-SiC and 78% too large for the (4,1) fault, and 31 to 52% too small in GaN, ZnO and GaAs. Other boundaries' levels weren't checked. Cells half as long again moved five narrowings by 0.02 eV (14%) on average, and more than doubled 3C-SiC's, which is polar. The effect of strain or of carriers hasn't been checked against measurements."}, {"for": ["none"], "about": "Repeating the fault confines an edge that it doesn't bind, which lessens a narrowing or makes it negative. A lone fault has no such part. r²SCAN relaxed a member in the DFT code, with plane waves and PAW, and any other functional is a single point on that structure, scaled to its own volume but for HSE06 and TASK. Against 12 measured falls of an exciton's energy at stacking faults, HSE06's narrowing had a median error of 23% (0.03 eV). It was within 15% for six of seven faults in 4H-SiC and 78% too large for the (4,1) fault, and 31 to 52% too small in GaN, ZnO and GaAs. Other boundaries' levels weren't checked. Cells half as long again moved five narrowings by 0.02 eV (14%) on average, and more than doubled 3C-SiC's, which is polar."}], "members": [{"member": "−2% of biaxial strain", "HSE06": 0.154, "r2SCAN": 0.142, "TASK": 0.157}, {"member": "none", "HSE06": 0.224, "r2SCAN": 0.21, "TASK": 0.225}, {"member": "+2% of biaxial strain", "HSE06": 0.253, "r2SCAN": 0.25, "TASK": 0.304}], "agreement": {"margin": 0.01, "all methods": {"on_each_member's_sign": {"agree": 3, "disagree": 0}, "on_each_pair's_order": {"agree": 3, "disagree": 0}}, "r2SCAN against HSE06": {"on_each_member's_sign": {"agree": 3, "disagree": 0}, "on_each_pair's_order": {"agree": 3, "disagree": 0}, "mean_difference": -0.00967, "mean_absolute_difference_as_percent_of_the_mean_size": 4.6, "mean_absolute_difference_in_changes_between_members_as_percent_of_their_mean_size": 11.1}, "TASK against HSE06": {"on_each_member's_sign": {"agree": 3, "disagree": 0}, "on_each_pair's_order": {"agree": 3, "disagree": 0}, "mean_difference": 0.0183, "mean_absolute_difference_as_percent_of_the_mean_size": 8.7, "mean_absolute_difference_in_changes_between_members_as_percent_of_their_mean_size": 50.5}}}]}